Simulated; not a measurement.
{"formula": "NbVW", "space_group": "P4/nmm", "property": "plasma frequency and Fermi velocity", "method": {"name": "r²SCAN", "program": "The DFT code and BoltzTraP2 26.3.1", "known_error": "In our tests on 28 metals, its plasma frequencies missed the measured ones by 13% in the median and were mostly too high, most of all in the magnets Fe and FeSn, at 1.7 and 2.6 times the measured."}, "notes": ["BoltzTraP2 interpolated the bands from 528 irreducible k-points. The sums over the Fermi surface are at 300 K, without spin–orbit coupling. The plasma frequency is Drude's, unscreened. All electrons are taken to have one mean free path λ, which isn't calculated. Correlations that make electrons heavier are left out."], "caution": "The crystal's structure or ground state is in some doubt; see the notes after the results.", "values": {"plasma_frequency_eV": 6.27, "rms_fermi_velocity_1e5_m_per_s": 4.64, "resistivity_times_mean_free_path_1e-16_ohm_m2": 6.41, "lowest_plasma_frequency_eV": 4.44, "highest_plasma_frequency_eV": 7.01, "resistivity_times_mean_free_path_along_best_axis_1e-16_ohm_m2": 5.17, "resistivity_times_mean_free_path_along_worst_axis_1e-16_ohm_m2": 12.3}, "structure": {"origin_choice": 2, "cell": {"a": 3.158, "c": 9.433}, "sites": [["Nb", "2c", 0.25, 0.25, 0.0927], ["V", "2c", 0.25, 0.25, 0.42], ["W", "2c", 0.25, 0.25, 0.734]], "relaxed_in": "r²SCAN", "starting_structure": "a calculated one from the Alexandria database"}, "ground_state": {"method": "r²SCAN", "program": "dft", "energy_above_hull_meV_per_atom": 79, "magnetic_order": "none"}, "notes_on_the_results": {"notes": ["The plasma frequency is 7.01 eV in the ab plane and 4.44 along c, with a root mean square of 6.27. On their own k-mesh, these sums have 1.10 states per eV and atom at the Fermi level.", "The resistivity times λ is 5.17 × 10⁻¹⁶ Ω m² in the ab plane and 12.3 along c, with a harmonic mean of 6.41.", "The remaining notes are on the crystal's structure and ground state.", "Another structure of this formula, one built by analogy with a form of NbVCr, in space group Imma, lies 66 meV per atom below the crystal."]}, "run_times": {"this_property": ["r²SCAN single point with band energies, 4 runs (6 atoms, 486 k-points): from 13 s (bands at 90 k-points) to 38 s (bands at 320 k-points) on 4 vCPUs (Intel Xeon), summing to 91 s.", "r²SCAN single point with band energies (6 atoms, 486 k-points, bands at 528 k-points): 8 s on 16 vCPUs (Intel Xeon).", "BoltzTraP2, band interpolation and Boltzmann transport, 3 runs (6 atoms, 9 bands): from 8 s (90 irreducible k-points) to 18 s (216 irreducible k-points) on 4 vCPUs (AMD EPYC), summing to 34 s.", "Together these used 10 vCPU-minutes."]}}